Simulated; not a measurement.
{"formula": "VRuIr2", "space_group": "Ama2", "property": "plasma frequency and Fermi velocity", "method": {"name": "r²SCAN", "program": "The DFT code and BoltzTraP2 26.3.1", "known_error": "In our tests on 28 metals, its plasma frequencies missed the measured ones by 13% in the median and were mostly too high, most of all in the magnets Fe and FeSn, at 1.7 and 2.6 times the measured."}, "notes": ["BoltzTraP2 interpolated the bands from 2112 irreducible k-points. The sums over the Fermi surface are at 300 K, without spin–orbit coupling. The plasma frequency is Drude's, unscreened. All electrons are taken to have one mean free path λ, which isn't calculated. Correlations that make electrons heavier are left out."], "values": {"plasma_frequency_eV": 4.19, "rms_fermi_velocity_1e5_m_per_s": 3.36, "resistivity_times_mean_free_path_1e-16_ohm_m2": 11.0, "lowest_plasma_frequency_eV": 4.0, "highest_plasma_frequency_eV": 4.46, "resistivity_times_mean_free_path_along_best_axis_1e-16_ohm_m2": 10.3, "resistivity_times_mean_free_path_along_worst_axis_1e-16_ohm_m2": 11.6}, "structure": {"cell": {"a": 4.296, "b": 9.37, "c": 5.427}, "sites": [["V", "4b", 0.25, 0.1654, 0], ["Ru", "4b", 0.25, 0.4169, 0.2556], ["Ir", "4b", 0.25, 0.1679, 0.5014], ["Ir", "4b", 0.25, 0.4166, 0.7485]], "relaxed_in": "r²SCAN", "starting_structure": "a calculated one from the Open Quantum Materials Database"}, "ground_state": {"method": "r²SCAN", "program": "dft", "energy_above_hull_meV_per_atom": 0, "magnetic_order": "none"}, "notes_on_the_results": {"notes": ["The plasma frequency is 4.46 eV along a, 4.09 along c and 4.00 along b, with a root mean square of 4.19. On their own k-mesh, these sums have 0.81 states per eV and atom at the Fermi level.", "The resistivity times λ is 10.3 × 10⁻¹⁶ Ω m² along a, 11.1 along c and 11.6 along b, with a harmonic mean of 11.0."]}, "run_times": {"this_property": ["r²SCAN single point with band energies (8 atoms, 420 k-points, bands at 135 k-points): 60 s on 4 vCPUs (Intel Xeon).", "r²SCAN single point with band energies, 7 runs (8 atoms, 420 k-points): from 16 s (bands at 301 k-points) to 41 s (bands at 1,056 k-points) on 16 vCPUs (AMD EPYC), summing to 2.7 min.", "BoltzTraP2, band interpolation and Boltzmann transport, 4 runs (8 atoms, 8 bands): from 10 s (135 irreducible k-points) to 33 s (2,112 irreducible k-points) on 4 vCPUs, summing to 63 s.", "Together these used 52 vCPU-minutes."]}}